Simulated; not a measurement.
{"material": "amorphous SiO₂/largely crystalline HfO₂ with an oxide layer of 50% Ce and 50% Y", "family": "dipole layers between amorphous silica and largely crystalline hafnia", "design": {"dopant": "Y", "codopant": "Ce", "share": 50}, "added_cations_1e14_per_cm2": {"Ce": 3.63, "Y": 3.63}, "method": "Learned potentials made this structure. NEP89 quenched the two films, and PET-MAD relaxed them, and then, with every mass set to 25 u, melted the middle of the stack at 5000 K, held it at 3200 K for 4.5 ps, cooled it to 1400 K in 9 ps and then to 100 K, and relaxed it. r²SCAN at 500 eV (PAW, Γ point, dipole correction) then relaxed it for up to 12 steps, towards 0.12 eV/Å. Atoms tagged 0 stayed where the potentials put them, and those tagged 2 moved as one body. The undoped stacks' and crystalline oxides' values were calculated beforehand in the DFT code, with the same PAW files. A threshold shift is the vacuum step of a blank, which is the same stack with a layer of HfO₂, less this stack's.", "check_against_measurements": "This method missed its check: for six elements, differences between mean shifts were 0.32 V off, where 0.25 was allowed and predicting no change gives 0.44. That supports a large change's direction, and not its size. The other quantities are unchecked. No measured shift was compared for Ce. Measured with Y alone, in other stacks: −0.14 V for 0.1 nm of its oxide, and −0.22 V for 0.7 nm (Zheng et al., IEEE Transactions on Electron Devices, 2022).", "limits": "There is no silicon channel, gate metal or fixed charge, and the layer was put at the interface by hand. The potentials have no explicit long-range electrostatics. PET-MAD's energies favour large dipoles more than r²SCAN's do, so it probably exaggerates differences between layers. The slab's free faces can set its gap. The melt's height is fixed by an assumed volume for each oxide, which the added thickness mostly repeats.", "note": "This is one small glass. Its step scatters from glass to glass by 0.6 to 1.2 V, depending on the layer, so only the mean of many is a prediction. A state's shares are as the DFT code divides it among the atoms, and another division would give other shares.", "zero_of_the_shifts": "The blank only adds HfO₂ to HfO₂, which should shift nothing, yet its vacuum step lies 0.26 ± 0.05 V from that of the stack with no layer, for an unknown cause. So the zero of these shifts is unsure by about that much, and those from the blank were mostly more negative than the measured ones.", "threshold_shift_of_all_cells_V": {"mean": -0.413, "standard_error": 0.062, "cells": 125, "mean_from_the_stack_with_no_layer": -0.145}, "r2SCAN": {"vacuum_step_hafnia_less_silica_eV": -0.365, "slab_gap_eV": 1.544, "highest_filled_state_shares": {"O": 0.95, "Si": 0.01, "Hf": 0.02, "Y": 0.02, "Ce": 0.01}, "lowest_empty_state_shares": {"O": 0.05, "Si": 0.0, "Hf": 0.0, "Y": 0.0, "Ce": 0.95}, "threshold_shift_V": -1.052, "largest_force_left_eV_per_angstrom": 0.096, "dopants": {"Ce": {"effective_coordination_number": 5.4, "oxygen_bond_angstrom": 2.25, "share_of_its_oxygens_on_Si": 0.61, "share_of_its_oxygens_on_Hf": 0.43}, "Y": {"effective_coordination_number": 5.88, "oxygen_bond_angstrom": 2.275, "share_of_its_oxygens_on_Si": 0.35, "share_of_its_oxygens_on_Hf": 0.7}}, "Si_O_Si_bridges": 38, "oxygens_on_one_Si": 19, "O_O_bonds": 0}, "structure_from_the_learned_potentials": {"cell_angstrom": [10.5, 10.5, 30.0], "elements": "O O O O O O Si O O O O O Si Si O O Si O O Si O O Si Si O O O Si O Si Si O O O O O Si O O O Si O O Si Si Si O Si Si Si Si Si O O Si Si O O O O O Si O O Si O O O O O O O Hf O Hf Hf O Hf Hf Hf O Hf O O O O O O O Hf Hf O Hf Hf O O O O Hf O O O Hf O O O O Hf O O O O O Hf O O O Hf Hf Hf O Hf O O O Hf Hf O O O O O O O O O O Hf Hf O O O Hf O Y Ce O O O O Y O Y Ce O Ce O Ce O Y O O O O O O", "tags": "1101110100001111010000111111010101100110101000101111100111111001100000012111212122221221212121112122112121121112211121111222212211221222212111221111111111111111111111", "positions_angstrom": [[7.632, 2.058, 11.88], [0.112, 8.315, 15.226], [5.738, 10.232, 6.586], [7.357, 5.685, 14.221], [9.422, 0.963, 13.357], [4.486, 1.411, 10.9], [6.43, 6.566, 7.814], [0.36, 2.051, 15.304], [1.25, 0.537, 7.699], [0.655, 1.933, 5.579], [3.642, 8.702, 7.024], [6.142, 5.999, 9.336], [6.509, 5.282, 10.696], [3.738, 8.295, 10.681], [10.029, 1.391, 9.406], [4.584, 10.19, 13.768], [0.728, 7.141, 8.215], [2.181, 1.726, 9.807], [9.621, 7.134, 5.668], [8.644, 1.46, 8.553], [10.139, 5.967, 7.972], [3.02, 0.403, 5.906], [0.405, 1.532, 13.77], [5.558, 9.29, 12.907], [5.764, 7.83, 13.757], [9.986, 4.994, 15.182], [8.947, 8.469, 17.393], [7.118, 3.361, 17.146], [0.461, 9.756, 5.473], [8.394, 4.735, 14.974], [0.999, 1.764, 8.736], [6.164, 6.139, 11.965], [2.16, 6.698, 7.563], [0.888, 7.175, 9.861], [7.985, 4.594, 10.738], [4.944, 6.432, 7.1], [1.363, 0.512, 6.082], [7.6, 2.472, 9.251], [6.98, 10.06, 12.798], [7.773, 0.113, 8.327], [3.427, 0.671, 9.916], [8.379, 9.39, 6.157], [6.958, 9.973, 17.63], [7.14, 9.61, 7.214], [4.124, 10.233, 6.963], [3.674, 7.267, 7.735], [2.501, 4.581, 14.11], [10.28, 2.947, 6.563], [1.309, 6.834, 11.413], [6.972, 6.855, 13.197], [7.679, 9.011, 16.52], [7.439, 3.048, 10.717], [1.215, 0.124, 13.679], [0.056, 8.493, 7.62], [9.87, 8.713, 6.167], [4.646, 2.767, 11.796], [8.188, 9.936, 15.274], [0.517, 7.59, 12.6], [5.78, 3.704, 10.815], [8.265, 7.665, 12.792], [1.257, 5.245, 11.857], [9.252, 5.818, 6.616], [8.962, 2.128, 7.101], [5.097, 8.757, 11.422], [2.004, 4.018, 12.674], [9.746, 4.379, 5.972], [3.961, 7.389, 9.33], [6.796, 8.162, 7.877], [7.65, 5.815, 7.022], [4.055, 0.388, 8.457], [0.745, 3.134, 7.879], [2.945, 9.706, 10.414], [5.08, 6.734, 22.996], [8.7, 1.694, 20.79], [4.804, 7.562, 15.853], [10.262, 3.316, 16.649], [5.079, 2.85, 24.47], [0.439, 8.399, 17.251], [3.33, 4.146, 24.1], [1.647, 0.622, 18.79], [1.58, 2.851, 24.472], [6.831, 9.398, 24.097], [10.33, 0.368, 22.711], [6.83, 2.897, 22.515], [4.72, 5.798, 16.8], [5.082, 8.103, 24.468], [5.08, 0.043, 24.522], [1.586, 4.276, 20.282], [3.328, 2.896, 22.515], [1.687, 5.382, 18.423], [3.33, 9.397, 24.097], [8.372, 9.4, 20.32], [6.828, 4.147, 24.1], [10.342, 3.168, 20.288], [5.942, 2.773, 16.245], [3.316, 1.706, 15.672], [3.33, 0.369, 22.708], [5.08, 4.261, 20.497], [8.578, 6.733, 22.998], [10.333, 8.147, 22.511], [1.57, 1.687, 20.753], [5.077, 6.88, 20.89], [10.33, 9.394, 24.099], [1.638, 4.041, 16.835], [3.331, 5.619, 22.711], [1.508, 10.106, 16.995], [4.989, 1.78, 20.924], [1.58, 6.733, 22.995], [8.416, 2.372, 17.238], [3.334, 1.735, 18.636], [6.671, 1.545, 19.039], [8.58, 8.102, 24.469], [8.58, 0.044, 24.527], [6.728, 3.001, 20.414], [7.942, 4.723, 16.576], [3.493, 4.252, 18.533], [10.331, 2.894, 22.518], [6.788, 8.138, 20.42], [10.206, 8.197, 20.446], [3.378, 3.002, 20.292], [6.792, 7.776, 16.086], [5.081, 1.484, 22.997], [3.331, 8.146, 22.513], [1.58, 5.292, 24.523], [5.08, 5.293, 24.524], [4.99, 5.637, 18.95], [1.58, 1.483, 22.999], [8.581, 2.852, 24.472], [6.65, 6.89, 18.854], [6.63, 4.119, 18.524], [8.576, 5.292, 24.526], [6.828, 5.619, 22.71], [1.562, 7.434, 20.953], [6.834, 8.147, 22.512], [1.58, 8.101, 24.466], [6.832, 0.371, 22.71], [1.581, 0.042, 24.525], [3.428, 8.145, 20.427], [10.329, 4.147, 24.102], [3.108, 7.785, 14.78], [8.607, 6.92, 20.838], [10.262, 4.438, 18.445], [8.582, 1.484, 23.001], [10.328, 5.619, 22.712], [1.348, 6.502, 14.633], [3.731, 3.517, 16.083], [3.292, 3.616, 11.757], [1.491, 6.733, 16.847], [3.27, 6.761, 18.991], [8.531, 4.162, 20.382], [8.541, 5.749, 18.836], [8.224, 3.216, 14.488], [2.842, 10.06, 15.096], [8.558, 0.525, 18.864], [2.86, 7.316, 11.604], [9.596, 9.213, 13.554], [0.05, 1.944, 18.55], [7.141, 1.442, 13.918], [0.16, 9.682, 19.16], [4.936, 0.133, 18.449], [2.881, 9.717, 19.428], [5.268, 9.327, 20.131], [1.008, 2.732, 12.823], [4.356, 9.23, 16.773], [0.033, 6.972, 18.885], [5.288, 2.59, 13.23]]}, "structure_after_r2SCAN": {"cell_angstrom": [10.5, 10.5, 30.0], "elements": "O O O O O O Si O O O O O Si Si O O Si O O Si O O Si Si O O O Si O Si Si O O O O O Si O O O Si O O Si Si Si O Si Si Si Si Si O O Si Si O O O O O Si O O Si O O O O O O O Hf O Hf Hf O Hf Hf Hf O Hf O O O O O O O Hf Hf O Hf Hf O O O O Hf O O O Hf O O O O Hf O O O O O Hf O O O Hf Hf Hf O Hf O O O Hf Hf O O O O O O O O O O Hf Hf O O O Hf O Y Ce O O O O Y O Y Ce O Ce O Ce O Y O O O O O O", "tags": "1101110100001111010000111111010101100110101000101111100111111001100000012111212122221221212121112122112121121112211121111222212211221222212111221111111111111111111111", "positions_angstrom": [[7.741, 2.171, 11.893], [0.001, 8.351, 15.195], [5.738, 10.232, 6.586], [7.443, 5.826, 14.157], [9.456, 0.994, 13.3], [4.487, 1.42, 10.873], [6.43, 6.566, 7.814], [0.325, 2.071, 15.298], [1.25, 0.537, 7.699], [0.655, 1.933, 5.579], [3.642, 8.702, 7.024], [6.142, 5.999, 9.336], [6.502, 5.298, 10.699], [3.705, 8.293, 10.674], [10.031, 1.379, 9.398], [4.555, 10.205, 13.748], [0.728, 7.141, 8.215], [2.18, 1.728, 9.801], [9.621, 7.134, 5.668], [8.644, 1.46, 8.553], [10.139, 5.967, 7.972], [3.02, 0.403, 5.906], [0.421, 1.551, 13.767], [5.536, 9.357, 12.847], [5.815, 7.922, 13.72], [9.946, 5.064, 15.236], [8.893, 9.077, 17.287], [7.006, 3.475, 17.105], [0.461, 9.756, 5.473], [8.363, 4.823, 14.985], [0.999, 1.764, 8.736], [6.128, 6.144, 11.964], [2.16, 6.698, 7.563], [0.876, 7.192, 9.855], [7.992, 4.648, 10.708], [4.944, 6.432, 7.1], [1.363, 0.512, 6.082], [7.613, 2.488, 9.242], [6.891, 10.2, 12.614], [7.773, 0.113, 8.327], [3.421, 0.668, 9.913], [8.379, 9.39, 6.157], [6.767, 10.326, 17.289], [7.14, 9.61, 7.214], [4.124, 10.233, 6.963], [3.674, 7.267, 7.735], [2.469, 4.62, 14.091], [10.28, 2.947, 6.563], [1.294, 6.806, 11.403], [6.99, 6.944, 13.109], [7.564, 9.262, 16.361], [7.477, 3.094, 10.701], [1.225, 0.138, 13.68], [0.056, 8.493, 7.62], [9.87, 8.713, 6.167], [4.654, 2.78, 11.76], [8.05, 9.993, 14.987], [0.506, 7.541, 12.602], [5.796, 3.714, 10.79], [8.226, 7.777, 12.586], [1.248, 5.206, 11.774], [9.252, 5.818, 6.616], [8.962, 2.128, 7.101], [5.064, 8.76, 11.392], [2.011, 4.038, 12.654], [9.746, 4.379, 5.972], [3.961, 7.389, 9.33], [6.796, 8.162, 7.877], [7.65, 5.815, 7.022], [4.055, 0.388, 8.457], [0.745, 3.134, 7.879], [2.91, 9.707, 10.402], [4.933, 6.778, 22.96], [8.594, 1.711, 20.736], [4.805, 7.599, 15.825], [10.195, 3.332, 16.647], [4.932, 2.894, 24.434], [0.322, 8.523, 17.218], [3.182, 4.19, 24.064], [1.539, 0.682, 18.789], [1.433, 2.894, 24.436], [6.684, 9.441, 24.061], [10.183, 0.411, 22.675], [6.682, 2.94, 22.479], [4.65, 5.851, 16.772], [4.935, 8.146, 24.431], [4.932, 0.086, 24.486], [1.468, 4.32, 20.254], [3.181, 2.939, 22.479], [1.572, 5.454, 18.409], [3.183, 9.44, 24.061], [8.218, 9.411, 20.18], [6.68, 4.19, 24.064], [10.221, 3.198, 20.262], [5.83, 2.887, 16.215], [3.324, 1.695, 15.698], [3.183, 0.412, 22.672], [4.954, 4.306, 20.47], [8.431, 6.776, 22.962], [10.186, 8.191, 22.475], [1.427, 1.734, 20.714], [4.932, 6.924, 20.851], [10.183, 9.438, 24.062], [1.54, 4.129, 16.812], [3.184, 5.663, 22.674], [1.455, 10.156, 16.982], [4.841, 1.814, 20.881], [1.432, 6.776, 22.959], [8.303, 2.503, 17.244], [3.208, 1.823, 18.59], [6.545, 1.584, 19.023], [8.433, 8.145, 24.432], [8.432, 0.087, 24.49], [6.597, 3.027, 20.384], [7.789, 4.861, 16.545], [3.374, 4.329, 18.497], [10.184, 2.938, 22.482], [6.654, 8.157, 20.399], [10.049, 8.252, 20.403], [3.257, 3.062, 20.271], [6.799, 7.898, 16.11], [4.934, 1.527, 22.961], [3.184, 8.189, 22.477], [1.432, 5.336, 24.487], [4.932, 5.336, 24.488], [4.872, 5.703, 18.939], [1.433, 1.526, 22.963], [8.434, 2.895, 24.436], [6.54, 6.928, 18.816], [6.508, 4.175, 18.506], [8.429, 5.336, 24.49], [6.681, 5.662, 22.674], [1.406, 7.443, 20.866], [6.686, 8.191, 22.476], [1.432, 8.145, 24.43], [6.685, 0.414, 22.673], [1.434, 0.086, 24.489], [3.29, 8.198, 20.391], [10.182, 4.19, 24.065], [3.106, 7.796, 14.752], [8.466, 6.949, 20.818], [10.161, 4.502, 18.431], [8.435, 1.528, 22.964], [10.18, 5.662, 22.676], [1.327, 6.531, 14.689], [3.628, 3.549, 16.137], [3.309, 3.643, 11.739], [1.398, 6.835, 16.867], [3.151, 6.823, 18.956], [8.406, 4.179, 20.37], [8.398, 5.744, 18.848], [8.208, 3.292, 14.54], [2.842, 10.078, 15.118], [8.437, 0.577, 18.765], [2.838, 7.302, 11.59], [9.625, 9.254, 13.442], [-0.054, 1.999, 18.475], [7.14, 1.476, 13.879], [0.077, 9.762, 19.184], [4.814, 0.218, 18.39], [2.786, 9.8, 19.428], [5.167, 9.338, 20.001], [1.047, 2.733, 12.817], [4.276, 9.212, 16.769], [-0.257, 7.112, 18.761], [5.311, 2.599, 13.179]]}, "run_times": ["melt and quench of 2 cells with the learned potential PET-MAD, 64 runs (166 atoms): 2,122 to 6,489 s each on 4 vCPUs (AMD EPYC, Intel Xeon).", "r²SCAN relaxation, 128 runs (166 atoms): 437 to 18,633 s each on 16 vCPUs (AMD EPYC, Intel Xeon).", "HSE06 single point, 4 runs (166 atoms): 492 to 839 s each on 16 vCPUs (AMD EPYC)."]}